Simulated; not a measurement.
{"formula": "BaPd2In", "space_group": "R-3m", "property": "orbital make-up of the electronic states", "method": {"name": "r²SCAN, with Löwdin's projections of the states", "program": "our DFT code", "known_error": "In our tests on 61 crystals, our DFT code and VASP agreed within 0.05 eV on a centre and 1 point on a share nine times in ten, but another choice of orbitals often changes a share by 10 to 60% of itself, and typically moves a centre by 0.1 eV, or by 0.3 for an early metal's d and 0.7 for a metal's p."}, "notes": ["Our DFT code projects the states on free atoms' orbitals, made orthogonal by Löwdin's method, and our own script averages over energy, so counts and shares are approximate.", "A shell's centre is the mean energy of the middle 80% of its filled states, over all its element's atoms, and its marks are the means around their 10% and 90% points. Its count includes its share of the bonds, so a formally empty shell has one too.", "Energies are from the Fermi level, and states are counted down to −12 eV, or −17 for Ba 5p, In 5s and In 5p. A shell may have gaps between its marks, so its centre is a mean and needn't be a level. Weight in a distant band can pull a mark far out, and the centre too.", "Densities of states are of both spins, and are converged to about 5%, except beside narrow peaks and in dips. Those at the Fermi level are averaged over about 0.1 eV, so beside a steep edge they take in its tail.", "The rest of the states lies in shells that aren't named, such as most elements' outer s, or in no orbital, as between the atoms. Most metals' empty p shells aren't projected on, so their neighbours' counts and shares take in part of that weight.", "The empty d shell of Ba is projected on for the shares, and not for the counts.", "The d shell of Ba is wide enough to take in part of the neighbours' states, so its weight at the Fermi level can be too high.", "These states are calculated without spin–orbit coupling, which would split Ba 5p and In 5p."], "values": {"filled_shells": {"Ba 5p": {"electrons_per_atom": 6.0, "centre_eV": -13.84, "lower_mark_eV": -14.0, "upper_mark_eV": -13.7}, "Pd 4d": {"electrons_per_atom": 9.5, "centre_eV": -2.81, "lower_mark_eV": -4.0, "upper_mark_eV": -1.7}, "In 5s": {"electrons_per_atom": 1.4, "centre_eV": -5.84, "lower_mark_eV": -7.1, "upper_mark_eV": -1.6}, "In 5p": {"electrons_per_atom": 2.3, "centre_eV": -2.46, "lower_mark_eV": -4.9, "upper_mark_eV": -0.3}}, "states_at_the_fermi_level_per_eV_per_atom": 0.5, "mean_states_per_eV_per_atom_in_ranges_from_the_fermi_level": {"−1.5 to 0 eV": 0.41, "−0.3 to 0 eV": 0.48, "0 to 0.3 eV": 0.45, "0 to 1.5 eV": 0.56}, "shares_at_the_fermi_level_percent": {"In 5p": 33, "Ba 5d": 23, "Pd 4d": 22, "In 5s": 3, "the rest": 20}, "states_at_the_fermi_level_per_eV_per_atom_of_its_element": {"Ba 5d": 0.47, "Pd 4d": 0.22, "In 5s": 0.057, "In 5p": 0.66}}, "structure": {"cell": {"a": 4.66, "c": 16.583}, "sites": [["Ba", "3a", 0, 0, 0], ["Pd", "6c", 0, 0, 0.1946], ["In", "3b", 0, 0, 0.5]], "relaxed_in": "r²SCAN", "starting_structure": "a calculated one from the Alexandria database"}, "ground_state": {"method": "r²SCAN", "program": "our DFT code", "energy_above_hull_meV_per_atom": 10, "magnetic_order": "none"}, "notes_on_the_results": {"notes": ["Within 1.5 eV of the Fermi level the density of states, per eV and atom and averaged over about 0.1 eV, is highest (0.74) at +0.70 eV. Within 1.5 eV of the Fermi level it is lowest (0.34) at −0.40 eV.", "The remaining notes are on the crystal's structure and ground state.", "The crystal lies 10 meV per atom above another structure of this formula, one from OQMD in space group Pmmn."]}, "run_times": {"this_property": ["Our DFT code, r²SCAN single point with density of states, 2 runs (4 atoms, 9×9×9 k-mesh, 17×17×17 k-mesh for the density of states): 12 to 14 s each on 16 vCPUs (AMD EPYC).", "Of these, the runs added for the analysis of the shells (methods run: r²SCAN) used 3.7 vCPU-minutes.", "Of these, the runs added for the analysis of the Fermi level (methods run: r²SCAN) used 3.2 vCPU-minutes.", "A calculation may also rest on runs that weren't added for it."]}}